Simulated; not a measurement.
{"material": "amorphous SiO₂/largely crystalline HfO₂ with an oxide layer of 75% Nb and 25% Ba", "family": "dipole layers between amorphous silica and largely crystalline hafnia", "design": {"dopant": "Nb", "codopant": "Ba", "share": 25}, "added_cations_1e14_per_cm2": {"Ba": 1.81, "Nb": 5.44}, "method": "Learned potentials made this structure. NEP89 quenched the two films, and PET-MAD relaxed them, and then, with every mass set to 25 u, melted the middle of the stack at 5000 K, held it at 3200 K for 4.5 ps, cooled it to 1400 K in 9 ps and then to 100 K, and relaxed it. r²SCAN at 500 eV (PAW, Γ point, dipole correction) then relaxed it for up to 12 steps, towards 0.12 eV/Å. Atoms tagged 0 stayed where the potentials put them, and those tagged 2 moved as one body. The undoped stacks' and crystalline oxides' values were calculated beforehand in the DFT code, with the same PAW files. A threshold shift is the vacuum step of a blank, which is the same stack with a layer of HfO₂, less this stack's.", "check_against_measurements": "This method missed its check: for six elements, differences between mean shifts were 0.32 V off, where 0.25 was allowed and predicting no change gives 0.44. That supports a large change's direction, and not its size. The other quantities are unchecked. No measured shift was compared for Ba. No measured shift was compared for Nb.", "limits": "There is no silicon channel, gate metal or fixed charge, and the layer was put at the interface by hand. The potentials have no explicit long-range electrostatics. PET-MAD's energies favour large dipoles more than r²SCAN's do, so it probably exaggerates differences between layers. The slab's free faces can set its gap. The melt's height is fixed by an assumed volume for each oxide, which the added thickness mostly repeats.", "note": "This is one small glass. Its step scatters from glass to glass by 0.6 to 1.2 V, depending on the layer, so only the mean of many is a prediction. A state's shares are as the DFT code divides it among the atoms, and another division would give other shares.", "zero_of_the_shifts": "The blank only adds HfO₂ to HfO₂, which should shift nothing, yet its vacuum step lies 0.26 ± 0.05 V from that of the stack with no layer, for an unknown cause. So the zero of these shifts is unsure by about that much, and those from the blank were mostly more negative than the measured ones.", "threshold_shift_of_all_cells_V": {"mean": -0.672, "standard_error": 0.066, "cells": 127, "mean_from_the_stack_with_no_layer": -0.406}, "r2SCAN": {"vacuum_step_hafnia_less_silica_eV": -1.576, "slab_gap_eV": 2.965, "highest_filled_state_shares": {"O": 0.95, "Si": 0.04, "Hf": 0.0, "Nb": 0.0, "Ba": 0.01}, "lowest_empty_state_shares": {"O": 0.36, "Si": 0.0, "Hf": 0.05, "Nb": 0.6, "Ba": 0.0}, "threshold_shift_V": -0.248, "largest_force_left_eV_per_angstrom": 0.038, "dopants": {"Ba": {"effective_coordination_number": 3.9, "oxygen_bond_angstrom": 2.587, "share_of_its_oxygens_on_Si": 0.5, "share_of_its_oxygens_on_Hf": 0.3}, "Nb": {"effective_coordination_number": 4.69, "oxygen_bond_angstrom": 1.929, "share_of_its_oxygens_on_Si": 0.43, "share_of_its_oxygens_on_Hf": 0.46}}, "Si_O_Si_bridges": 41, "oxygens_on_one_Si": 14, "O_O_bonds": 0}, "structure_from_the_learned_potentials": {"cell_angstrom": [10.5, 10.5, 30.0], "elements": "O Si O O O O O O Si Si O O O Si O O O Si O O Si O O O Si Si O Si Si Si Si O O O O O O Si Si O Si O Si O O O O O Si Si O O O Si O O O Si O O Si O Si O O Si Si O O O O O Hf O O O Hf O O O O O O O O O Hf O Hf O O O O O O O Hf O O O O O Hf O Hf O O O Hf O Hf Hf Hf O O O Hf O Hf Hf O O O Hf Hf O Hf O Hf O O Hf O O O Hf O Hf Hf Hf O Hf O O O O O Nb O O O O O O O O Ba O O O Ba O Nb O Nb Nb O Nb Nb", "tags": "1100001100011111010100011011000110001000100101011100010010010101011010002121112222112222121221221112211112122222121211112112212221221111121221111111111111111111111111111", "positions_angstrom": [[0.411, 9.394, 17.666], [0.548, 1.413, 9.394], [7.84, 9.416, 5.855], [8.157, 5.403, 7.644], [1.144, 0.239, 6.101], [3.814, 4.537, 5.842], [6.289, 8.844, 10.693], [6.992, 0.739, 9.728], [5.002, 1.686, 6.377], [2.759, 5.348, 6.804], [5.724, 2.92, 5.631], [5.774, 1.657, 13.243], [4.412, 10.481, 9.956], [5.502, 8.365, 12.021], [5.374, 5.581, 10.168], [3.837, 5.494, 12.229], [7.448, 3.324, 9.152], [6.748, 0.264, 17.051], [1.737, 1.59, 8.223], [3.867, 8.188, 11.868], [8.158, 5.497, 6.016], [0.932, 2.723, 5.903], [3.029, 6.828, 6.223], [9.334, 5.172, 9.904], [10.073, 8.25, 11.896], [9.995, 9.21, 8.907], [9.735, 8.711, 10.395], [10.114, 5.464, 11.293], [6.322, 9.556, 6.421], [4.019, 7.942, 6.839], [8.679, 4.283, 8.694], [6.212, 4.251, 12.494], [9.312, 9.055, 13.052], [1.177, 5.092, 6.703], [6.14, 9.698, 8.039], [0.122, 8.522, 5.858], [10.155, 1.015, 13.309], [4.744, 5.787, 8.701], [5.435, 4.437, 6.086], [9.903, 0.354, 8.956], [5.401, 5.497, 11.81], [5.652, 0.36, 5.76], [0.051, 3.935, 6.481], [6.055, 6.882, 12.396], [9.838, 3.474, 7.876], [5.602, 2.56, 10.722], [8.956, 8.503, 7.894], [1.045, 1.005, 10.897], [9.319, 10.343, 14.002], [6.334, 2.149, 9.281], [4.578, 7.365, 8.275], [5.369, 8.294, 6.007], [9.338, 4.465, 5.527], [6.229, 0.278, 14.054], [8.583, 6.984, 5.616], [2.973, 9.179, 6.748], [10.196, 2.683, 10.057], [1.333, 9.26, 6.705], [5.412, 1.902, 7.922], [1.231, 5.799, 11.249], [9.041, 8.372, 6.272], [5.616, 9.512, 13.22], [1.845, 1.586, 6.604], [3.504, 3.163, 14.946], [5.596, 4.886, 7.648], [6.51, 2.674, 12.102], [5.878, 10.02, 9.598], [3.397, 1.702, 6.194], [0.846, 6.734, 17.54], [3.217, 5.222, 8.387], [0.969, 8.95, 8.262], [6.674, 5.241, 5.387], [6.398, 7.77, 24.187], [9.297, 4.502, 19.125], [10.354, 6.032, 24.56], [3.983, 5.9, 20.948], [8.067, 2.732, 18.927], [9.245, 2.511, 20.791], [2.296, 9.528, 24.607], [5.101, 9.519, 24.556], [2.614, 4.272, 22.783], [10.395, 4.283, 22.597], [4.146, 9.503, 21.004], [1.139, 1.137, 18.653], [2.296, 6.022, 24.601], [7.87, 0.773, 22.796], [6.396, 0.771, 24.183], [7.542, 9.524, 24.613], [0.274, 4.358, 20.549], [10.401, 0.775, 22.6], [6.848, 4.427, 18.652], [10.346, 2.535, 24.551], [2.62, 0.773, 22.792], [9.218, 7.92, 19.07], [5.151, 7.765, 22.598], [7.873, 7.778, 22.802], [10.429, 4.771, 17.347], [6.469, 2.372, 20.173], [8.843, 6.272, 17.182], [5.144, 4.269, 22.591], [2.29, 2.527, 24.602], [1.244, 1.65, 15.856], [5.168, 0.698, 20.41], [9.281, 9.589, 20.944], [2.653, 2.554, 19.285], [10.403, 7.789, 22.607], [1.412, 2.775, 12.949], [7.867, 4.279, 22.79], [3.734, 6.022, 23.074], [7.537, 2.524, 24.602], [8.985, 6.028, 23.086], [1.147, 4.276, 24.18], [10.331, 0.914, 17.084], [5.15, 0.766, 22.596], [7.189, 1.817, 17.206], [5.099, 6.015, 24.552], [4.935, 7.593, 20.442], [3.627, 0.729, 18.936], [0.159, 7.76, 20.576], [7.919, 6.133, 19.326], [5.095, 2.523, 24.549], [1.293, 4.041, 18.664], [0.92, 4.604, 15.592], [1.152, 7.778, 24.19], [1.147, 0.776, 24.185], [3.614, 8.008, 19.008], [3.736, 9.523, 23.079], [7.542, 6.02, 24.611], [8.98, 2.528, 23.077], [6.414, 5.93, 20.626], [10.352, 9.536, 24.571], [3.731, 2.523, 23.072], [3.987, 2.468, 20.931], [1.274, 9.45, 20.232], [6.762, 9.901, 20.836], [2.5, 9.524, 18.567], [5.842, 0.17, 15.658], [6.392, 4.272, 24.179], [0.016, 0.83, 20.462], [8.989, 9.528, 23.091], [2.621, 7.775, 22.795], [5.308, 4.218, 20.346], [2.7, 8.768, 16.591], [1.185, 6.112, 20.541], [7.925, 9.546, 17.209], [6.124, 10.456, 18.549], [9.914, 4.213, 12.304], [10.129, 2.373, 11.945], [8.098, 2.33, 12.008], [7.802, 0.334, 14.068], [9.602, 2.83, 17.25], [9.783, 10.142, 15.531], [9.156, 6.138, 20.982], [1.184, 8.356, 12.093], [4.138, 3.817, 18.749], [6.692, 7.872, 19.176], [5.319, 4.133, 16.455], [9.479, 6.753, 12.024], [1.31, 2.545, 20.809], [9.02, 0.705, 18.944], [3.228, 0.54, 11.933], [3.54, 6.025, 16.458], [7.814, 9.454, 19.426], [2.296, 6.82, 14.104], [9.733, 8.09, 16.858], [2.465, 6.869, 12.308], [0.071, 7.627, 15.37], [2.171, 7.082, 16.098], [1.746, 3.086, 14.772]]}, "structure_after_r2SCAN": {"cell_angstrom": [10.5, 10.5, 30.0], "elements": "O Si O O O O O O Si Si O O O Si O O O Si O O Si O O O Si Si O Si Si Si Si O O O O O O Si Si O Si O Si O O O O O Si Si O O O Si O O O Si O O Si O Si O O Si Si O O O O O Hf O O O Hf O O O O O O O O O Hf O Hf O O O O O O O Hf O O O O O Hf O Hf O O O Hf O Hf Hf Hf O O O Hf O Hf Hf O O O Hf Hf O Hf O Hf O O Hf O O O Hf O Hf Hf Hf O Hf O O O O O Nb O O O O O O O O Ba O O O Ba O Nb O Nb Nb O Nb Nb", "tags": "1100001100011111010100011011000110001000100101011100010010010101011010002121112222112222121221221112211112122222121211112112212221221111121221111111111111111111111111111", "positions_angstrom": [[0.381, 9.299, 17.465], [0.568, 1.388, 9.391], [7.84, 9.416, 5.855], [8.157, 5.403, 7.644], [1.144, 0.239, 6.101], [3.814, 4.537, 5.842], [6.353, 8.763, 10.609], [7.006, 0.731, 9.724], [5.002, 1.686, 6.377], [2.759, 5.348, 6.804], [5.724, 2.92, 5.631], [5.767, 1.606, 13.132], [4.456, 10.437, 10.023], [5.522, 8.291, 11.907], [5.401, 5.57, 10.149], [3.858, 5.392, 12.191], [7.448, 3.324, 9.152], [6.696, 0.194, 16.817], [1.737, 1.59, 8.223], [3.899, 8.076, 11.709], [8.158, 5.497, 6.016], [0.932, 2.723, 5.903], [3.029, 6.828, 6.223], [9.312, 5.151, 9.919], [10.12, 8.196, 11.85], [9.995, 9.21, 8.907], [9.75, 8.641, 10.358], [10.129, 5.408, 11.287], [6.322, 9.556, 6.421], [4.019, 7.942, 6.839], [8.679, 4.283, 8.694], [6.251, 4.213, 12.465], [9.289, 9.032, 12.927], [1.177, 5.092, 6.703], [6.14, 9.698, 8.039], [0.122, 8.522, 5.858], [10.132, 1.005, 13.281], [4.744, 5.787, 8.701], [5.435, 4.437, 6.086], [9.903, 0.354, 8.956], [5.419, 5.444, 11.78], [5.652, 0.36, 5.76], [0.051, 3.935, 6.481], [6.07, 6.829, 12.372], [9.838, 3.474, 7.876], [5.592, 2.567, 10.67], [8.956, 8.503, 7.894], [1.003, 0.906, 10.882], [9.279, 10.3, 13.879], [6.343, 2.138, 9.261], [4.578, 7.365, 8.275], [5.369, 8.294, 6.007], [9.338, 4.465, 5.527], [6.189, 0.22, 13.915], [8.583, 6.984, 5.616], [2.973, 9.179, 6.748], [10.278, 2.7, 10.038], [1.333, 9.26, 6.705], [5.412, 1.902, 7.922], [1.241, 5.716, 11.16], [9.041, 8.372, 6.272], [5.594, 9.451, 13.085], [1.845, 1.586, 6.604], [3.574, 3.049, 14.765], [5.596, 4.886, 7.648], [6.51, 2.639, 12.032], [5.909, 9.998, 9.6], [3.397, 1.702, 6.194], [0.818, 6.651, 17.359], [3.217, 5.222, 8.387], [0.969, 8.95, 8.262], [6.674, 5.241, 5.387], [6.313, 7.695, 23.88], [9.251, 4.431, 18.84], [10.269, 5.957, 24.253], [3.93, 5.836, 20.639], [8.023, 2.655, 18.648], [9.194, 2.437, 20.49], [2.211, 9.453, 24.3], [5.016, 9.444, 24.249], [2.53, 4.198, 22.476], [10.31, 4.209, 22.29], [4.032, 9.445, 20.679], [1.105, 1.046, 18.412], [2.212, 5.947, 24.294], [7.786, 0.699, 22.489], [6.312, 0.696, 23.876], [7.458, 9.449, 24.306], [0.224, 4.25, 20.26], [10.316, 0.7, 22.293], [6.805, 4.338, 18.364], [10.262, 2.46, 24.244], [2.535, 0.698, 22.485], [9.154, 7.841, 18.773], [5.066, 7.69, 22.291], [7.788, 7.703, 22.495], [10.388, 4.714, 17.075], [6.419, 2.289, 19.889], [8.809, 6.194, 16.894], [5.059, 4.195, 22.284], [2.206, 2.452, 24.295], [1.296, 1.558, 15.671], [5.114, 0.618, 20.124], [9.198, 9.503, 20.644], [2.616, 2.481, 18.995], [10.318, 7.714, 22.3], [1.441, 2.715, 12.815], [7.782, 4.204, 22.483], [3.65, 5.947, 22.767], [7.453, 2.449, 24.295], [8.9, 5.953, 22.779], [1.062, 4.201, 23.873], [10.333, 0.863, 16.853], [5.065, 0.691, 22.288], [7.151, 1.74, 16.938], [5.015, 5.94, 24.245], [4.902, 7.519, 20.145], [3.596, 0.67, 18.634], [0.101, 7.657, 20.28], [7.864, 6.055, 19.016], [5.011, 2.448, 24.242], [1.238, 3.947, 18.388], [0.986, 4.544, 15.396], [1.068, 7.703, 23.883], [1.062, 0.702, 23.878], [3.579, 7.902, 18.713], [3.651, 9.448, 22.772], [7.458, 5.946, 24.304], [8.895, 2.453, 22.77], [6.355, 5.851, 20.313], [10.268, 9.461, 24.264], [3.646, 2.449, 22.765], [3.929, 2.406, 20.629], [1.21, 9.366, 19.992], [6.658, 9.739, 20.568], [2.484, 9.451, 18.356], [5.727, 0.08, 15.484], [6.308, 4.197, 23.872], [-0.026, 0.734, 20.184], [8.904, 9.453, 22.784], [2.536, 7.7, 22.488], [5.247, 4.14, 20.036], [2.668, 8.722, 16.371], [1.117, 6.012, 20.28], [7.842, 9.457, 16.956], [6.082, 10.399, 18.312], [9.917, 4.175, 12.316], [10.125, 2.343, 11.899], [8.095, 2.292, 11.938], [7.761, 0.265, 13.998], [9.565, 2.753, 16.965], [9.767, 10.021, 15.383], [9.075, 6.088, 20.677], [1.227, 8.319, 12.032], [4.098, 3.733, 18.435], [6.633, 7.78, 18.85], [5.39, 4.159, 16.149], [9.542, 6.702, 12.038], [1.266, 2.452, 20.536], [8.976, 0.617, 18.669], [3.126, 0.336, 11.965], [3.565, 5.973, 16.286], [7.756, 9.362, 19.153], [2.324, 6.748, 13.966], [9.706, 8.04, 16.61], [2.493, 6.785, 12.181], [0.087, 7.534, 15.163], [2.174, 7.006, 15.953], [1.815, 3.015, 14.62]]}, "run_times": ["melt and quench of 2 cells with the learned potential PET-MAD, 64 runs (169 atoms): 2,236 to 5,344 s each on 4 vCPUs (AMD EPYC, Intel Xeon).", "r²SCAN relaxation, 127 runs (169 atoms): 127 to 1,087 s each on 16 vCPUs (AMD EPYC, Intel Xeon).", "HSE06 single point, 4 runs (169 atoms): 777 to 958 s each on 16 vCPUs (Intel Xeon)."]}